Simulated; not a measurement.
{"formula": "WSe2", "space_group": "P-6m2", "property": "band gap's change with temperature", "method": {"name": "the non-adiabatic theory of Allen, Heine and Cardona, with r²SCAN's electrons and harmonic phonons from displaced atoms in a supercell", "program": "VASP 6.6.1, with our DFT code for the Born charges, the electronic permittivity and the expansion's effect on the gap; UPET 0.3.1 for the learned potentials; phonopy 4.13.0 to test the phonons; and our own scripts for the force constants, the longest polar waves, Fröhlich's estimate and the expansion", "known_error": "In our tests on tetrahedral group IV, III–V and II–VI semiconductors, 12 slopes near 300 K were typically 12% off measurement, mostly too gentle, and 15 zero-point shifts 40% off (most against the values in Miglio et al., arXiv:2011.12765), mostly too large in size, but other crystals may err far more: in LiH the method missed nearly all of the gap's measured fall from 0 to 300 K."}, "notes": ["The thermal expansion is by the quasi-harmonic approximation to first order, in the learned potential PET-OMAD, on a structure that the potential relaxed and DFT didn't. Its strains are put on the cell that is given, and DFT gives their effect on the gap.", "That expansion may be far off, as the learned potential that gives it has no dispersion, which layers, chains and molecules need.", "The phonons were calculated in one supercell, of 108 atoms and with one wave vector for its electrons, and interpolated to a mesh of 22×22×4, with a correction for longer polar waves.", "With W, spin–orbit coupling can change an edge and its shift.", "Each shift, and each change of the cell, is from the static crystal, whose atoms are at rest. A band edge's shift is positive upward in energy. The edges' wave vectors are the ground state's, and a real or warm crystal may order its valleys otherwise. Excitons, spin–orbit coupling and the phonons' anharmonicity are left out.", "The vibrations are calculated without rVV10, in the cell that was relaxed with it.", "In our tests on layered HfS₂ and MoSe₂, the gap's fall from 0 to 300 K at a fixed lattice was a fifth and a half of the measured one (PMC9502516 and PMC8978178), and the expansion made both misses larger.", "Fröhlich's binding, αħω, is what the field of the polar phonons alone would give a carrier at its band edge, and is only for comparison. Its mass is the square of the mean of √m over directions and over the edge's bands, a polar phonon's energy from the edge.", "A band edge's k is in the reciprocal vectors of the cell that is given.", "The remaining notes are on the crystal's structure and ground state.", "The gap in r²SCAN+rVV10 is typically 20 to 30% too narrow, by our tests.", "With spin–orbit coupling a gap in r²SCAN+rVV10 is usually too narrow, so it needn't be nearer the real one than the gap without."], "caution": "Some of these results are doubtful; see the notes after them.", "structure": {"cell": {"a": 3.303, "c": 26.503}, "sites": [["W", "1a", 0, 0, 0], ["W", "1d", "1/3", "2/3", 0.5], ["W", "2g", 0, 0, 0.2517], ["Se", "2g", 0, 0, 0.4372], ["Se", "2h", "1/3", "2/3", 0.0628], ["Se", "2i", "2/3", "1/3", 0.1889], ["Se", "2i", "2/3", "1/3", 0.3145]], "relaxed_in": "r²SCAN+rVV10", "starting_structure": "a calculated one from the Open Quantum Materials Database"}, "values": {"slope_at_300_K_meV_per_K": null, "zero_point_shift_meV": null, "shift_at_300_K_meV": null}, "ground_state": {"method": "r²SCAN+rVV10", "program": "our DFT code", "energy_above_hull_meV_per_atom": 5, "band_gap_eV": 1.18, "band_gap_with_spin_orbit_eV": 1.06, "magnetic_order": "none"}, "notes_on_the_results": {"notes": ["No value is given.", "In r²SCAN a phonon branch is imaginary or nearly so between the wave vectors that were calculated.", "Either the crystal is close to a distortion or the interpolation fails, and harmonic averages can't be trusted.", "The run's numbers follow all the same, and may be far off.", "At a fixed lattice, zero-point motion moves the valence edge (at Γ) by +3 meV and the conduction edge (at a point near k = (0.18, 0.18, 0)) by −24, and so the gap by −27.", "At 300 K these are +4, −68 and −72 meV.", "For comparison, the long-range field of polar phonons alone would bind a hole by 1 meV (α = 0.019, with ⟨√m⟩² = 0.88 electron masses), and an electron by 0 meV (α = 0.015, with ⟨√m⟩² = 0.55 electron masses).", "That is Fröhlich's αħω, with ε∞ = 11.6, ε₀ = 11.7 and a mean polar phonon of 29 meV.", "The phonons' mean energy is 24 meV.", "The atoms' root mean square displacements along one axis at 0 and 300 K are, in pm: Se 3.6 and 7.7; W 2.8 and 7.0.", "The expansion changes the volume by +0.16% at 0 K and +0.40% at 300 K, by which temperature it has changed a by +0.22% and c by −0.04%.", "That would move the gap by −1 meV at 0 K and −4 meV at 300 K, with a slope of −0.013 meV/K.", "At a fixed lattice, the gap changes by −0.214 meV/K near 300 K.", "With that expansion, which is itself unsure, the gap's shifts at 0 and 300 K would be −29 and −77 meV, with a slope of −0.227 meV/K.", "None of these shifts is settled.", "Halving that mesh moves the shifts at 0 and 300 K by 2 and 1 meV, and the slope by 0.01 meV/K.", "A second run, in a wider supercell, could outlast the 20 hours that a run is given here.", "In VASP's runs for the vibrations, the gap between the wave vectors of the ground state's edges is 1.20 eV before any shift.", "The modes that slide and bend the layers are therefore rough, and so is the slope, which they feed.", "The remaining notes are on the crystal's structure and ground state.", "The crystal lies 5 meV per atom above another structure of this formula, a measured one (COD 9012193) in space group P6_3/mmc."]}, "run_times": {"this_property": ["Our DFT code, r²SCAN single point (12 atoms, 64 k-points): 10 s on 4 vCPUs (AMD EPYC).", "Our DFT code, r²SCAN DFPT permittivity and Born charges with their ground state (12 atoms, 64 k-points, further k-points of its own for the field's response): 17 s on 16 vCPUs (AMD EPYC).", "The learned potential PET-OMAD, relaxation, and quasi-harmonic phonons in supercells (12-atom unit cell): 64 s on 4 vCPUs (AMD EPYC).", "Our DFT code, r²SCAN+rVV10 single point, 4 runs (12 atoms, 242 k-points): 35 to 41 s each on 4 vCPUs (Intel Xeon), summing to 2.6 min.", "Our DFT code, r²SCAN+rVV10 single point with band energies, 5 runs (12 atoms, 49 k-points): from 9 s (bands at 1 k-point) to 51 s (bands at 33 k-points) on 4 vCPUs, summing to 2.9 min."]}}